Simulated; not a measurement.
{"material": "amorphous Pr₀.₇Zr₀.₃O₁N₀.₄₃ on GaN", "family": "amorphous insulators on GaN and silicon carbide", "design": {"channel": "GaN", "host": "Pr", "guest": "Zr", "share": 0.3, "nitrogen": 0.3}, "what": "one periodic stack of partly crystallised Pr₀.₇Zr₀.₃O₁N₀.₄₃ and GaN(0001), with two interfaces", "formula": "Ga120Pr28Zr12H18N140O45", "method": "Quenched from the melt with the learned potential PET-MAD, and partly relaxed in r²SCAN (our DFT code) with the channel's inner planes held. The barriers use this stack's line-up, HSE06 edges for the channel, and dielectric-dependent PBE0 edges for the vibrating glass. The channel is two mirrored halves, whose backs are capped with hydrogen and face each other across a gap.", "check_against_measurements": {"summary": "Barriers for holes were compared with 18 photoemission values from three groups, mostly of simple oxides on GaN. A change of insulator within one group's values was 0.63 eV off, against 1.03 eV for predicting no change, but among the metal oxides alone it was hardly better than predicting no change. Barriers for electrons failed the same check (1.6 eV off, no better than no change), and oxynitrides, the interface's own dipole and the other properties are unchecked.", "properties": {"barrier for holes": {"bar": "missed, with an error in a change of 0.63 eV, where 0.5 was allowed and predicting no change gives 1.03", "least_change_taken_as_resolved": "0.65 eV"}}, "failed": {"barrier for electrons": "an error in a change of 1.63 eV, against a bar of 0.50 and 1.60 for predicting no change"}}, "known_limit": "Against 12 measured cases on GaN and SiC, ten of this method's conduction edges were within about 0.8 eV, as often high as low. MgO's was about 3 eV too low, and that of an oxide of Al and Ti 1.5 eV too high. So a change in the barrier for electrons between insulators was no better than predicting none. Where our DFT code holds a lanthanide's 4f shell in the core, it uses pslibrary's PAW files with an added f projector. That projector was set by agreement with VASP, so a repeat in VASP isn't wholly independent.", "caveats": ["The learned potential treated Pr as La. DFT has Pr with its 4f shell in the core, so the edges leave out any 4f levels.", "By our own rule, a cell is partly crystallised if its cations' strongest Bragg peak is over half a perfect crystal's. Glassy ones have 0.15 to 0.4 of it, and some lie between.", "The hybrid's gaps of these glasses can miss those of real films by about 2 eV either way. Silica's is 9.9 eV against a measured 8.9 (Afanas'ev and Stesmans, 2000), and MgO's barriers on GaN are 2.3 eV for holes and 0.1 for electrons, against a measured 1.2 and 2.8 (Supardan and colleagues, 2019)."], "quench_ps": 13.8, "partly_crystallised": true, "strongest_bragg_peak_of_the_cations": 0.67, "barriers_ev": {"electrons": 0.716, "holes": -0.372}, "r2scan_gap_at_one_k_point_ev": 0.494, "largest_force_left_ev_angstrom": 0.922, "structure_from_learned_potential": {"lattice_angstrom": [[9.567, 5.524, 0.0], [-9.567, 5.524, 0.0], [0.0, 0.0, 47.979]], "sites_fractional": [["Ga", 0.9882, 0.517, 0.5865], ["Ga", 0.1737, 0.8354, 0.5835], ["Ga", 0.0013, 0.9982, 0.5867], ["Ga", 0.1733, 0.3367, 0.5882], ["Ga", 0.3361, 0.6605, 0.5854], ["Ga", 0.3333, 0.1718, 0.5769], ["Ga", 0.5105, 0.5062, 0.5905], ["Ga", 0.6719, 0.8499, 0.5873], ["Ga", 0.4994, 0.9945, 0.5738], ["Ga", 0.6682, 0.3331, 0.584], ["Ga", 0.8409, 0.6649, 0.5836], ["Ga", 0.839, 0.1679, 0.5791], ["N", 0.1683, 0.6648, 0.5723], ["N", 0.3365, 0.0046, 0.57], ["N", 0.1634, 0.1663, 0.5716], ["N", 0.3408, 0.4969, 0.5727], ["N", 0.4996, 0.8283, 0.5703], ["N", 0.5032, 0.3363, 0.572], ["N", 0.6737, 0.6779, 0.5748], ["N", 0.8406, 0.0037, 0.5704], ["N", 0.6681, 0.1646, 0.571], ["N", 0.8241, 0.4945, 0.5681], ["N", 0.0062, 0.8353, 0.571], ["N", 0.0025, 0.3448, 0.5759], ["Ga", 0.167, 0.6657, 0.5309], ["Ga", 0.3308, 0.9992, 0.528], ["Ga", 0.1632, 0.1664, 0.5301], ["Ga", 0.3351, 0.4989, 0.5317], ["Ga", 0.5, 0.8285, 0.5292], ["Ga", 0.5026, 0.3371, 0.5302], ["Ga", 0.6671, 0.6676, 0.5322], ["Ga", 0.8339, 0.9981, 0.5298], ["Ga", 0.6687, 0.1695, 0.5285], ["Ga", 0.8333, 0.5001, 0.5288], ["Ga", 0.0, 0.8336, 0.5304], ["Ga", 0.003, 0.3374, 0.5311], ["N", 0.0, 0.5, 0.5173], ["N", 0.1667, 0.8333, 0.5173], ["N", 0.0, 0.0, 0.5173], ["N", 0.1667, 0.3333, 0.5173], ["N", 0.3333, 0.6667, 0.5173], ["N", 0.3333, 0.1667, 0.5173], ["N", 0.5, 0.5, 0.5173], ["N", 0.6667, 0.8333, 0.5173], ["N", 0.5, 0.0, 0.5173], ["N", 0.6667, 0.3333, 0.5173], ["N", 0.8333, 0.6667, 0.5173], ["N", 0.8333, 0.1667, 0.5173], ["Ga", 0.0, 0.5, 0.4765], ["Ga", 0.1667, 0.8333, 0.4765], ["Ga", 0.0, 0.0, 0.4765], ["Ga", 0.1667, 0.3333, 0.4765], ["Ga", 0.3333, 0.6667, 0.4765], ["Ga", 0.3333, 0.1667, 0.4765], ["Ga", 0.5, 0.5, 0.4765], ["Ga", 0.6667, 0.8333, 0.4765], ["Ga", 0.5, 0.0, 0.4765], ["Ga", 0.6667, 0.3333, 0.4765], ["Ga", 0.8333, 0.6667, 0.4765], ["Ga", 0.8333, 0.1667, 0.4765], ["N", 0.1667, 0.6667, 0.4632], ["N", 0.3333, 1.0, 0.4632], ["N", 0.1667, 0.1667, 0.4632], ["N", 0.3333, 0.5, 0.4632], ["N", 0.5, 0.8333, 0.4632], ["N", 0.5, 0.3333, 0.4632], ["N", 0.6667, 0.6667, 0.4632], ["N", 0.8333, 1.0, 0.4632], ["N", 0.6667, 0.1667, 0.4632], ["N", 0.8333, 0.5, 0.4632], ["N", 0.0, 0.8333, 0.4632], ["N", 1.0, 0.3333, 0.4632], ["Ga", 0.1667, 0.6667, 0.4224], ["Ga", 0.3333, 1.0, 0.4224], ["Ga", 0.1667, 0.1667, 0.4224], ["Ga", 0.3333, 0.5, 0.4224], ["Ga", 0.5, 0.8333, 0.4224], ["Ga", 0.5, 0.3333, 0.4224], ["Ga", 0.6667, 0.6667, 0.4224], ["Ga", 0.8333, 1.0, 0.4224], ["Ga", 0.6667, 0.1667, 0.4224], ["Ga", 0.8333, 0.5, 0.4224], ["Ga", 0.0, 0.8333, 0.4224], ["Ga", 1.0, 0.3333, 0.4224], ["N", 0.0, 0.5, 0.4091], ["N", 0.1667, 0.8333, 0.4091], ["N", 0.0, 0.0, 0.4091], ["N", 0.1667, 0.3333, 0.4091], ["N", 0.3333, 0.6667, 0.4091], ["N", 0.3333, 0.1667, 0.4091], ["N", 0.5, 0.5, 0.4091], ["N", 0.6667, 0.8333, 0.4091], ["N", 0.5, 0.0, 0.4091], ["N", 0.6667, 0.3333, 0.4091], ["N", 0.8333, 0.6667, 0.4091], ["N", 0.8333, 0.1667, 0.4091], ["Ga", 0.0, 0.5, 0.3683], ["Ga", 0.1667, 0.8333, 0.3683], ["Ga", 0.0, 0.0, 0.3683], ["Ga", 0.1667, 0.3333, 0.3683], ["Ga", 0.3333, 0.6667, 0.3683], ["Ga", 0.3333, 0.1667, 0.3683], ["Ga", 0.5, 0.5, 0.3683], ["Ga", 0.6667, 0.8333, 0.3683], ["Ga", 0.5, 0.0, 0.3683], ["Ga", 0.6667, 0.3333, 0.3683], ["Ga", 0.8333, 0.6667, 0.3683], ["Ga", 0.8333, 0.1667, 0.3683], ["N", 0.1667, 0.6667, 0.3549], ["N", 0.3333, 1.0, 0.3549], ["N", 0.1667, 0.1667, 0.3549], ["N", 0.3333, 0.5, 0.3549], ["N", 0.5, 0.8333, 0.3549], ["N", 0.5, 0.3333, 0.3549], ["N", 0.6667, 0.6667, 0.3549], ["N", 0.8333, 1.0, 0.3549], ["N", 0.6667, 0.1667, 0.3549], ["N", 0.8333, 0.5, 0.3549], ["N", 0.0, 0.8333, 0.3549], ["N", 1.0, 0.3333, 0.3549], ["H", 0.3333, 1.0, 0.3337], ["H", 0.1667, 0.1667, 0.3337], ["H", 0.3333, 0.5, 0.3337], ["H", 0.5, 0.8333, 0.3337], ["H", 0.6667, 0.6667, 0.3337], ["H", 0.6667, 0.1667, 0.3337], ["H", 0.8333, 0.5, 0.3337], ["H", 0.0, 0.8333, 0.3337], ["H", 1.0, 0.3333, 0.3337], ["Ga", 0.0089, 0.5012, 0.9978], ["Ga", 0.1609, 0.8296, 0.997], ["Ga", 0.9972, 0.9946, 0.0064], ["Ga", 0.1574, 0.3297, 0.0141], ["Ga", 0.3404, 0.6669, 0.9973], ["Ga", 0.3348, 0.1679, 0.9992], ["Ga", 0.5019, 0.4946, 0.0042], ["Ga", 0.6801, 0.8221, 0.9975], ["Ga", 0.4938, 0.9989, 0.9965], ["Ga", 0.6758, 0.3357, 0.9984], ["Ga", 0.8236, 0.6764, 0.9992], ["Ga", 0.8286, 0.16, 0.9975], ["N", 0.1743, 0.6699, 0.0117], ["N", 0.3279, 0.9967, 0.0123], ["N", 0.1648, 0.1635, 0.0146], ["N", 0.3304, 0.4968, 0.014], ["N", 0.5096, 0.8346, 0.0093], ["N", 0.5039, 0.3272, 0.014], ["N", 0.6597, 0.6596, 0.0171], ["N", 0.8321, 0.9985, 0.0129], ["N", 0.6642, 0.1622, 0.0116], ["N", 0.841, 0.5098, 0.011], ["N", 0.9993, 0.8303, 0.0142], ["N", 0.9886, 0.3269, 0.015], ["Ga", 0.1679, 0.6675, 0.053], ["Ga", 0.3329, 0.9985, 0.0532], ["Ga", 0.1679, 0.1632, 0.0566], ["Ga", 0.3375, 0.5049, 0.0557], ["Ga", 0.5022, 0.8345, 0.0523], ["Ga", 0.5014, 0.3318, 0.0544], ["Ga", 0.6673, 0.6671, 0.056], ["Ga", 0.831, 1.0, 0.0545], ["Ga", 0.6651, 0.1657, 0.053], ["Ga", 0.8339, 0.5017, 0.0528], ["Ga", 0.0003, 0.8305, 0.055], ["Ga", 0.9929, 0.3328, 0.0558], ["N", 0.0, 0.5, 0.0675], ["N", 0.1667, 0.8333, 0.0675], ["N", 0.0, 0.0, 0.0675], ["N", 0.1667, 0.3333, 0.0675], ["N", 0.3333, 0.6667, 0.0675], ["N", 0.3333, 0.1667, 0.0675], ["N", 0.5, 0.5, 0.0675], ["N", 0.6667, 0.8333, 0.0675], ["N", 0.5, 0.0, 0.0675], ["N", 0.6667, 0.3333, 0.0675], ["N", 0.8333, 0.6667, 0.0675], ["N", 0.8333, 0.1667, 0.0675], ["Ga", 0.0, 0.5, 0.1083], ["Ga", 0.1667, 0.8333, 0.1083], ["Ga", 0.0, 0.0, 0.1083], ["Ga", 0.1667, 0.3333, 0.1083], ["Ga", 0.3333, 0.6667, 0.1083], ["Ga", 0.3333, 0.1667, 0.1083], ["Ga", 0.5, 0.5, 0.1083], ["Ga", 0.6667, 0.8333, 0.1083], ["Ga", 0.5, 0.0, 0.1083], ["Ga", 0.6667, 0.3333, 0.1083], ["Ga", 0.8333, 0.6667, 0.1083], ["Ga", 0.8333, 0.1667, 0.1083], ["N", 0.1667, 0.6667, 0.1216], ["N", 0.3333, 1.0, 0.1216], ["N", 0.1667, 0.1667, 0.1216], ["N", 0.3333, 0.5, 0.1216], ["N", 0.5, 0.8333, 0.1216], ["N", 0.5, 0.3333, 0.1216], ["N", 0.6667, 0.6667, 0.1216], ["N", 0.8333, 1.0, 0.1216], ["N", 0.6667, 0.1667, 0.1216], ["N", 0.8333, 0.5, 0.1216], ["N", 0.0, 0.8333, 0.1216], ["N", 1.0, 0.3333, 0.1216], ["Ga", 0.1667, 0.6667, 0.1624], ["Ga", 0.3333, 1.0, 0.1624], ["Ga", 0.1667, 0.1667, 0.1624], ["Ga", 0.3333, 0.5, 0.1624], ["Ga", 0.5, 0.8333, 0.1624], ["Ga", 0.5, 0.3333, 0.1624], ["Ga", 0.6667, 0.6667, 0.1624], ["Ga", 0.8333, 1.0, 0.1624], ["Ga", 0.6667, 0.1667, 0.1624], ["Ga", 0.8333, 0.5, 0.1624], ["Ga", 0.0, 0.8333, 0.1624], ["Ga", 1.0, 0.3333, 0.1624], ["N", 0.0, 0.5, 0.1757], ["N", 0.1667, 0.8333, 0.1757], ["N", 0.0, 0.0, 0.1757], ["N", 0.1667, 0.3333, 0.1757], ["N", 0.3333, 0.6667, 0.1757], ["N", 0.3333, 0.1667, 0.1757], ["N", 0.5, 0.5, 0.1757], ["N", 0.6667, 0.8333, 0.1757], ["N", 0.5, 0.0, 0.1757], ["N", 0.6667, 0.3333, 0.1757], ["N", 0.8333, 0.6667, 0.1757], ["N", 0.8333, 0.1667, 0.1757], ["Ga", 0.0, 0.5, 0.2165], ["Ga", 0.1667, 0.8333, 0.2165], ["Ga", 0.0, 0.0, 0.2165], ["Ga", 0.1667, 0.3333, 0.2165], ["Ga", 0.3333, 0.6667, 0.2165], ["Ga", 0.3333, 0.1667, 0.2165], ["Ga", 0.5, 0.5, 0.2165], ["Ga", 0.6667, 0.8333, 0.2165], ["Ga", 0.5, 0.0, 0.2165], ["Ga", 0.6667, 0.3333, 0.2165], ["Ga", 0.8333, 0.6667, 0.2165], ["Ga", 0.8333, 0.1667, 0.2165], ["N", 0.1667, 0.6667, 0.2299], ["N", 0.3333, 1.0, 0.2299], ["N", 0.1667, 0.1667, 0.2299], ["N", 0.3333, 0.5, 0.2299], ["N", 0.5, 0.8333, 0.2299], ["N", 0.5, 0.3333, 0.2299], ["N", 0.6667, 0.6667, 0.2299], ["N", 0.8333, 1.0, 0.2299], ["N", 0.6667, 0.1667, 0.2299], ["N", 0.8333, 0.5, 0.2299], ["N", 0.0, 0.8333, 0.2299], ["N", 1.0, 0.3333, 0.2299], ["H", 0.3333, 1.0, 0.2511], ["H", 0.1667, 0.1667, 0.2511], ["H", 0.3333, 0.5, 0.2511], ["H", 0.5, 0.8333, 0.2511], ["H", 0.6667, 0.6667, 0.2511], ["H", 0.6667, 0.1667, 0.2511], ["H", 0.8333, 0.5, 0.2511], ["H", 0.0, 0.8333, 0.2511], ["H", 1.0, 0.3333, 0.2511], ["O", 0.7212, 0.0938, 0.6731], ["Pr", 0.5794, 0.0525, 0.9165], ["Pr", 0.784, 0.4838, 0.8053], ["O", 0.4509, 0.9992, 0.9583], ["Pr", 0.8174, 0.168, 0.7691], ["O", 0.1965, 0.3179, 0.625], ["O", 0.4679, 0.1988, 0.9103], ["O", 0.7616, 0.4391, 0.6817], ["N", 0.3641, 0.0412, 0.7226], ["Zr", 0.8703, 0.345, 0.9401], ["N", 0.8877, 0.2311, 0.8171], ["O", 0.4988, 0.4907, 0.9661], ["N", 0.5553, 0.4924, 0.6284], ["O", 0.6728, 0.928, 0.7563], ["Zr", 0.6827, 0.1289, 0.8349], ["Pr", 0.8851, 0.6918, 0.9322], ["O", 0.3923, 0.435, 0.9176], ["Pr", 0.9035, 0.2946, 0.6947], ["O", 0.0533, 0.6507, 0.7329], ["N", 0.4341, 0.61, 0.7922], ["N", 0.9216, 0.6128, 0.6175], ["Pr", 0.4698, 0.8453, 0.7884], ["O", 0.4728, 0.5988, 0.8593], ["Pr", 0.3919, 0.1395, 0.8062], ["Zr", 0.1786, 0.5704, 0.7264], ["O", 0.6585, 0.5154, 0.9167], ["O", 0.1903, 0.9378, 0.8433], ["O", 0.6823, 0.9506, 0.6201], ["O", 0.3633, 0.3348, 0.7109], ["Pr", 0.0209, 0.1224, 0.8249], ["O", 0.9885, 0.089, 0.7726], ["Zr", 0.1203, 0.7785, 0.8156], ["O", 0.274, 0.7246, 0.8204], ["O", 0.5678, 0.8483, 0.9008], ["O", 0.2092, 0.5805, 0.8848], ["Zr", 0.4439, 0.4836, 0.8207], ["Pr", 0.1263, 0.1731, 0.7312], ["N", 0.0374, 0.3566, 0.7428], ["O", 0.6969, 0.3192, 0.6219], ["N", 0.2539, 0.911, 0.7848], ["O", 0.8304, 0.1536, 0.9584], ["Pr", 0.1946, 0.668, 0.9306], ["Pr", 0.2346, 0.3759, 0.9527], ["N", 0.1262, 0.8258, 0.9574], ["Pr", 0.572, 0.6763, 0.9307], ["O", 0.317, 0.905, 0.9052], ["Pr", 0.8502, 0.8443, 0.7713], ["Pr", 0.9413, 0.0559, 0.9117], ["O", 0.9819, 0.1315, 0.6928], ["O", 0.091, 0.2974, 0.9141], ["O", 0.0348, 0.8981, 0.7354], ["Zr", 0.3031, 0.0138, 0.6823], ["Pr", 0.1567, 0.4862, 0.7992], ["O", 0.9445, 0.7096, 0.7916], ["Pr", 0.3958, 0.7853, 0.8645], ["Pr", 0.8822, 0.6728, 0.7091], ["N", 0.0514, 0.4708, 0.9611], ["Pr", 0.9629, 0.4206, 0.8702], ["N", 0.9789, 0.9647, 0.6252], ["Pr", 0.5747, 0.3198, 0.7156], ["Pr", 0.7253, 0.8008, 0.8555], ["O", 0.6025, 0.91, 0.8343], ["Pr", 0.354, 0.3705, 0.6566], ["Zr", 0.2067, 0.8636, 0.7446], ["O", 0.4306, 0.1962, 0.6629], ["O", 0.1642, 0.0443, 0.9065], ["Zr", 0.5242, 0.3473, 0.9426], ["N", 0.6974, 0.3454, 0.9584], ["O", 0.8141, 0.804, 0.9025], ["O", 0.7391, 0.3406, 0.848], ["N", 0.7768, 0.7726, 0.9669], ["N", 0.191, 0.4143, 0.7504], ["Pr", 0.4547, 0.5108, 0.7503], ["O", 0.0001, 0.5615, 0.8279], ["O", 0.9038, 0.0491, 0.867], ["Zr", 0.0141, 0.8115, 0.6382], ["O", 0.36, 0.6635, 0.6228], ["O", 0.8268, 0.7175, 0.662], ["O", 0.8573, 0.8856, 0.8166], ["O", 0.1464, 0.5129, 0.6861], ["Zr", 0.7336, 0.5031, 0.643], ["Pr", 0.2427, 0.7023, 0.6535], ["N", 0.3412, 0.7653, 0.7392], ["N", 0.3185, 0.1938, 0.9606], ["O", 0.36, 0.6436, 0.9584], ["O", 0.9482, 0.5271, 0.9112], ["N", 0.3773, 0.2484, 0.854], ["N", 0.4134, 0.9229, 0.6723], ["O", 0.2087, 0.8598, 0.6215], ["O", 0.7154, 0.2095, 0.7267], ["O", 0.1119, 0.8334, 0.6757], ["O", 0.4949, 0.0584, 0.8626], ["Pr", 0.5431, 0.9633, 0.7165], ["O", 0.4659, 0.3634, 0.7878], ["Zr", 0.2714, 0.0099, 0.9395], ["Pr", 0.5772, 0.0838, 0.6399], ["Pr", 0.8257, 0.9573, 0.6582], ["N", 0.5946, 0.1267, 0.7985], ["O", 0.8041, 0.2347, 0.9021], ["Zr", 0.313, 0.0656, 0.8757], ["Pr", 0.2645, 0.3924, 0.8783], ["Pr", 0.5988, 0.3921, 0.8741], ["N", 0.6807, 0.5473, 0.7363], ["O", 0.6634, 0.5482, 0.8331], ["N", 0.2249, 0.3738, 0.8278]]}, "structure_after_r2scan": {"lattice_angstrom": [[9.567, 5.524, 0.0], [-9.567, 5.524, 0.0], [0.0, 0.0, 47.979]], "sites_fractional": [["Ga", 0.9956, 0.4922, 0.579], ["Ga", 0.1633, 0.8241, 0.5833], ["Ga", 0.0023, 0.994, 0.586], ["Ga", 0.1662, 0.3259, 0.5886], ["Ga", 0.3354, 0.6565, 0.5875], ["Ga", 0.3344, 0.1609, 0.578], ["Ga", 0.5004, 0.4971, 0.5897], ["Ga", 0.6698, 0.839, 0.5823], ["Ga", 0.4865, 0.9937, 0.5898], ["Ga", 0.6672, 0.3257, 0.5832], ["Ga", 0.8343, 0.6605, 0.5845], ["Ga", 0.8153, 0.1397, 0.5858], ["N", 0.1677, 0.6575, 0.5716], ["N", 0.3259, 0.9912, 0.5698], ["N", 0.1675, 0.163, 0.5718], ["N", 0.3328, 0.4906, 0.573], ["N", 0.4973, 0.829, 0.5728], ["N", 0.501, 0.3312, 0.572], ["N", 0.6653, 0.6652, 0.573], ["N", 0.8396, 0.9943, 0.5697], ["N", 0.6629, 0.1587, 0.571], ["N", 0.8302, 0.4921, 0.5695], ["N", 0.9992, 0.8267, 0.5706], ["N", 0.9926, 0.3202, 0.5747], ["Ga", 0.1687, 0.6669, 0.5303], ["Ga", 0.3332, 0.9978, 0.5297], ["Ga", 0.1652, 0.166, 0.5307], ["Ga", 0.3338, 0.499, 0.5323], ["Ga", 0.4988, 0.8333, 0.5317], ["Ga", 0.5015, 0.3351, 0.5306], ["Ga", 0.6662, 0.6664, 0.5314], ["Ga", 0.8344, 0.9995, 0.5299], ["Ga", 0.666, 0.1649, 0.5311], ["Ga", 0.8321, 0.4995, 0.5294], ["Ga", 0.9999, 0.8331, 0.5307], ["Ga", 0.9986, 0.329, 0.5312], ["N", 0.0, 0.5, 0.5173], ["N", 0.1667, 0.8333, 0.5173], ["N", 0.0, 0.0, 0.5173], ["N", 0.1667, 0.3333, 0.5173], ["N", 0.3333, 0.6667, 0.5173], ["N", 0.3333, 0.1667, 0.5173], ["N", 0.5, 0.5, 0.5173], ["N", 0.6667, 0.8333, 0.5173], ["N", 0.5, 0.0, 0.5173], ["N", 0.6667, 0.3333, 0.5173], ["N", 0.8333, 0.6667, 0.5173], ["N", 0.8333, 0.1667, 0.5173], ["Ga", 0.0, 0.5, 0.4765], ["Ga", 0.1667, 0.8333, 0.4765], ["Ga", 0.0, 0.0, 0.4765], ["Ga", 0.1667, 0.3333, 0.4765], ["Ga", 0.3333, 0.6667, 0.4765], ["Ga", 0.3333, 0.1667, 0.4765], ["Ga", 0.5, 0.5, 0.4765], ["Ga", 0.6667, 0.8333, 0.4765], ["Ga", 0.5, 0.0, 0.4765], ["Ga", 0.6667, 0.3333, 0.4765], ["Ga", 0.8333, 0.6667, 0.4765], ["Ga", 0.8333, 0.1667, 0.4765], ["N", 0.1667, 0.6667, 0.4632], ["N", 0.3333, 1.0, 0.4632], ["N", 0.1667, 0.1667, 0.4632], ["N", 0.3333, 0.5, 0.4632], ["N", 0.5, 0.8333, 0.4632], ["N", 0.5, 0.3333, 0.4632], ["N", 0.6667, 0.6667, 0.4632], ["N", 0.8333, 1.0, 0.4632], ["N", 0.6667, 0.1667, 0.4632], ["N", 0.8333, 0.5, 0.4632], ["N", 0.0, 0.8333, 0.4632], ["N", 1.0, 0.3333, 0.4632], ["Ga", 0.1667, 0.6667, 0.4224], ["Ga", 0.3333, 1.0, 0.4224], ["Ga", 0.1667, 0.1667, 0.4224], ["Ga", 0.3333, 0.5, 0.4224], ["Ga", 0.5, 0.8333, 0.4224], ["Ga", 0.5, 0.3333, 0.4224], ["Ga", 0.6667, 0.6667, 0.4224], ["Ga", 0.8333, 1.0, 0.4224], ["Ga", 0.6667, 0.1667, 0.4224], ["Ga", 0.8333, 0.5, 0.4224], ["Ga", 0.0, 0.8333, 0.4224], ["Ga", 1.0, 0.3333, 0.4224], ["N", 0.0, 0.5, 0.4091], ["N", 0.1667, 0.8333, 0.4091], ["N", 0.0, 0.0, 0.4091], ["N", 0.1667, 0.3333, 0.4091], ["N", 0.3333, 0.6667, 0.4091], ["N", 0.3333, 0.1667, 0.4091], ["N", 0.5, 0.5, 0.4091], ["N", 0.6667, 0.8333, 0.4091], ["N", 0.5, 0.0, 0.4091], ["N", 0.6667, 0.3333, 0.4091], ["N", 0.8333, 0.6667, 0.4091], ["N", 0.8333, 0.1667, 0.4091], ["Ga", 0.0, 0.5, 0.3683], ["Ga", 0.1667, 0.8333, 0.3683], ["Ga", 0.0, 0.0, 0.3683], ["Ga", 0.1667, 0.3333, 0.3683], ["Ga", 0.3333, 0.6667, 0.3683], ["Ga", 0.3333, 0.1667, 0.3683], ["Ga", 0.5, 0.5, 0.3683], ["Ga", 0.6667, 0.8333, 0.3683], ["Ga", 0.5, 0.0, 0.3683], ["Ga", 0.6667, 0.3333, 0.3683], ["Ga", 0.8333, 0.6667, 0.3683], ["Ga", 0.8333, 0.1667, 0.3683], ["N", 0.1667, 0.6667, 0.3549], ["N", 0.3333, 1.0, 0.3549], ["N", 0.1667, 0.1667, 0.3549], ["N", 0.3333, 0.5, 0.3549], ["N", 0.5, 0.8333, 0.3549], ["N", 0.5, 0.3333, 0.3549], ["N", 0.6667, 0.6667, 0.3549], ["N", 0.8333, 1.0, 0.3549], ["N", 0.6667, 0.1667, 0.3549], ["N", 0.8333, 0.5, 0.3549], ["N", 0.0, 0.8333, 0.3549], ["N", 1.0, 0.3333, 0.3549], ["H", 0.3333, 1.0, 0.3337], ["H", 0.1667, 0.1667, 0.3337], ["H", 0.3333, 0.5, 0.3337], ["H", 0.5, 0.8333, 0.3337], ["H", 0.6667, 0.6667, 0.3337], ["H", 0.6667, 0.1667, 0.3337], ["H", 0.8333, 0.5, 0.3337], ["H", 0.0, 0.8333, 0.3337], ["H", 1.0, 0.3333, 0.3337], ["Ga", 0.0121, 0.505, 0.998], ["Ga", 0.163, 0.8348, 0.9975], ["Ga", 0.9774, 0.9756, 0.9989], ["Ga", 0.1535, 0.3249, 0.0121], ["Ga", 0.3398, 0.6689, 0.9967], ["Ga", 0.3333, 0.173, 0.999], ["Ga", 0.503, 0.4988, 0.0036], ["Ga", 0.6821, 0.8299, 0.9989], ["Ga", 0.495, 0.004, 0.9962], ["Ga", 0.6759, 0.3373, 0.998], ["Ga", 0.8304, 0.6792, 0.0004], ["Ga", 0.8302, 0.164, 0.9971], ["N", 0.1771, 0.6739, 0.0121], ["N", 0.3306, 0.0023, 0.0124], ["N", 0.1548, 0.1558, 0.0127], ["N", 0.3278, 0.4953, 0.0132], ["N", 0.5083, 0.8368, 0.0095], ["N", 0.5051, 0.3322, 0.014], ["N", 0.6624, 0.6635, 0.0166], ["N", 0.832, 0.0043, 0.0138], ["N", 0.6654, 0.1653, 0.0117], ["N", 0.8417, 0.51, 0.0114], ["N", 0.0026, 0.8318, 0.0152], ["N", 0.9893, 0.3298, 0.015], ["Ga", 0.1683, 0.6685, 0.0529], ["Ga", 0.333, 0.9993, 0.0529], ["Ga", 0.1653, 0.1605, 0.0546], ["Ga", 0.3358, 0.5035, 0.0549], ["Ga", 0.5022, 0.8351, 0.0521], ["Ga", 0.5016, 0.3323, 0.0541], ["Ga", 0.6675, 0.6674, 0.0557], ["Ga", 0.8334, 0.0014, 0.0539], ["Ga", 0.6657, 0.1658, 0.0526], ["Ga", 0.8342, 0.502, 0.0527], ["Ga", 0.001, 0.833, 0.0547], ["Ga", 0.9937, 0.3328, 0.0554], ["N", 0.0, 0.5, 0.0675], ["N", 0.1667, 0.8333, 0.0675], ["N", 0.0, 0.0, 0.0675], ["N", 0.1667, 0.3333, 0.0675], ["N", 0.3333, 0.6667, 0.0675], ["N", 0.3333, 0.1667, 0.0675], ["N", 0.5, 0.5, 0.0675], ["N", 0.6667, 0.8333, 0.0675], ["N", 0.5, 0.0, 0.0675], ["N", 0.6667, 0.3333, 0.0675], ["N", 0.8333, 0.6667, 0.0675], ["N", 0.8333, 0.1667, 0.0675], ["Ga", 0.0, 0.5, 0.1083], ["Ga", 0.1667, 0.8333, 0.1083], ["Ga", 0.0, 0.0, 0.1083], ["Ga", 0.1667, 0.3333, 0.1083], ["Ga", 0.3333, 0.6667, 0.1083], ["Ga", 0.3333, 0.1667, 0.1083], ["Ga", 0.5, 0.5, 0.1083], ["Ga", 0.6667, 0.8333, 0.1083], ["Ga", 0.5, 0.0, 0.1083], ["Ga", 0.6667, 0.3333, 0.1083], ["Ga", 0.8333, 0.6667, 0.1083], ["Ga", 0.8333, 0.1667, 0.1083], ["N", 0.1667, 0.6667, 0.1216], ["N", 0.3333, 1.0, 0.1216], ["N", 0.1667, 0.1667, 0.1216], ["N", 0.3333, 0.5, 0.1216], ["N", 0.5, 0.8333, 0.1216], ["N", 0.5, 0.3333, 0.1216], ["N", 0.6667, 0.6667, 0.1216], ["N", 0.8333, 1.0, 0.1216], ["N", 0.6667, 0.1667, 0.1216], ["N", 0.8333, 0.5, 0.1216], ["N", 0.0, 0.8333, 0.1216], ["N", 1.0, 0.3333, 0.1216], ["Ga", 0.1667, 0.6667, 0.1624], ["Ga", 0.3333, 1.0, 0.1624], ["Ga", 0.1667, 0.1667, 0.1624], ["Ga", 0.3333, 0.5, 0.1624], ["Ga", 0.5, 0.8333, 0.1624], ["Ga", 0.5, 0.3333, 0.1624], ["Ga", 0.6667, 0.6667, 0.1624], ["Ga", 0.8333, 1.0, 0.1624], ["Ga", 0.6667, 0.1667, 0.1624], ["Ga", 0.8333, 0.5, 0.1624], ["Ga", 0.0, 0.8333, 0.1624], ["Ga", 1.0, 0.3333, 0.1624], ["N", 0.0, 0.5, 0.1757], ["N", 0.1667, 0.8333, 0.1757], ["N", 0.0, 0.0, 0.1757], ["N", 0.1667, 0.3333, 0.1757], ["N", 0.3333, 0.6667, 0.1757], ["N", 0.3333, 0.1667, 0.1757], ["N", 0.5, 0.5, 0.1757], ["N", 0.6667, 0.8333, 0.1757], ["N", 0.5, 0.0, 0.1757], ["N", 0.6667, 0.3333, 0.1757], ["N", 0.8333, 0.6667, 0.1757], ["N", 0.8333, 0.1667, 0.1757], ["Ga", 0.0, 0.5, 0.2165], ["Ga", 0.1667, 0.8333, 0.2165], ["Ga", 0.0, 0.0, 0.2165], ["Ga", 0.1667, 0.3333, 0.2165], ["Ga", 0.3333, 0.6667, 0.2165], ["Ga", 0.3333, 0.1667, 0.2165], ["Ga", 0.5, 0.5, 0.2165], ["Ga", 0.6667, 0.8333, 0.2165], ["Ga", 0.5, 0.0, 0.2165], ["Ga", 0.6667, 0.3333, 0.2165], ["Ga", 0.8333, 0.6667, 0.2165], ["Ga", 0.8333, 0.1667, 0.2165], ["N", 0.1667, 0.6667, 0.2299], ["N", 0.3333, 1.0, 0.2299], ["N", 0.1667, 0.1667, 0.2299], ["N", 0.3333, 0.5, 0.2299], ["N", 0.5, 0.8333, 0.2299], ["N", 0.5, 0.3333, 0.2299], ["N", 0.6667, 0.6667, 0.2299], ["N", 0.8333, 1.0, 0.2299], ["N", 0.6667, 0.1667, 0.2299], ["N", 0.8333, 0.5, 0.2299], ["N", 0.0, 0.8333, 0.2299], ["N", 1.0, 0.3333, 0.2299], ["H", 0.3333, 1.0, 0.2511], ["H", 0.1667, 0.1667, 0.2511], ["H", 0.3333, 0.5, 0.2511], ["H", 0.5, 0.8333, 0.2511], ["H", 0.6667, 0.6667, 0.2511], ["H", 0.6667, 0.1667, 0.2511], ["H", 0.8333, 0.5, 0.2511], ["H", 0.0, 0.8333, 0.2511], ["H", 1.0, 0.3333, 0.2511], ["O", 0.735, 0.1074, 0.6803], ["Pr", 0.5803, 0.0777, 0.9158], ["Pr", 0.7831, 0.5095, 0.8072], ["O", 0.4552, 0.0102, 0.9586], ["Pr", 0.8114, 0.2005, 0.7711], ["O", 0.1594, 0.3044, 0.6262], ["O", 0.4729, 0.2229, 0.9107], ["O", 0.7618, 0.4655, 0.6837], ["N", 0.3606, 0.0723, 0.7231], ["Zr", 0.8808, 0.3657, 0.9399], ["N", 0.8876, 0.2755, 0.8198], ["O", 0.5162, 0.5166, 0.9659], ["N", 0.5205, 0.4899, 0.6285], ["O", 0.6713, 0.9602, 0.7593], ["Zr", 0.6797, 0.159, 0.8365], ["Pr", 0.9064, 0.7353, 0.9292], ["O", 0.4113, 0.4564, 0.9164], ["Pr", 0.9016, 0.329, 0.6983], ["O", 0.0527, 0.685, 0.7326], ["N", 0.4318, 0.6482, 0.7952], ["N", 0.8607, 0.6268, 0.6217], ["Pr", 0.4618, 0.8799, 0.7889], ["O", 0.4841, 0.6239, 0.8633], ["Pr", 0.3875, 0.1712, 0.8081], ["Zr", 0.1773, 0.6058, 0.7274], ["O", 0.6803, 0.5474, 0.919], ["O", 0.1986, 0.9758, 0.8442], ["O", 0.7337, 0.0268, 0.6183], ["O", 0.3553, 0.3675, 0.7148], ["Pr", 0.0227, 0.1628, 0.8246], ["O", 0.9813, 0.1243, 0.7751], ["Zr", 0.1092, 0.8155, 0.8161], ["O", 0.263, 0.7603, 0.821], ["O", 0.5628, 0.8705, 0.9023], ["O", 0.2109, 0.605, 0.8852], ["Zr", 0.4408, 0.517, 0.8213], ["Pr", 0.1258, 0.2159, 0.733], ["N", 0.0299, 0.3904, 0.7445], ["O", 0.6851, 0.3311, 0.622], ["N", 0.2471, 0.9497, 0.7852], ["O", 0.8405, 0.1653, 0.9581], ["Pr", 0.1994, 0.684, 0.9306], ["Pr", 0.2503, 0.3944, 0.9519], ["N", 0.1309, 0.8387, 0.9582], ["Pr", 0.5759, 0.6956, 0.9273], ["O", 0.3164, 0.9224, 0.9064], ["Pr", 0.8552, 0.879, 0.7728], ["Pr", 0.9287, 0.0885, 0.9115], ["O", 0.0204, 0.1962, 0.6908], ["O", 0.1024, 0.3207, 0.9148], ["O", 0.0265, 0.9308, 0.7366], ["Zr", 0.3064, 0.0443, 0.6826], ["Pr", 0.1533, 0.5239, 0.8005], ["O", 0.9435, 0.7239, 0.7886], ["Pr", 0.3966, 0.8109, 0.8644], ["Pr", 0.8717, 0.7001, 0.7105], ["N", 0.0612, 0.4782, 0.9621], ["Pr", 0.9604, 0.4467, 0.8689], ["N", 0.9986, 0.9793, 0.6244], ["Pr", 0.5632, 0.3463, 0.7158], ["Pr", 0.736, 0.8386, 0.8543], ["O", 0.6087, 0.9394, 0.8348], ["Pr", 0.3241, 0.3982, 0.6571], ["Zr", 0.2007, 0.8976, 0.745], ["O", 0.4411, 0.2416, 0.6676], ["O", 0.1582, 0.0509, 0.9087], ["Zr", 0.5375, 0.3699, 0.9423], ["N", 0.7001, 0.3489, 0.9584], ["O", 0.8075, 0.8329, 0.9026], ["O", 0.7282, 0.3649, 0.8523], ["N", 0.8201, 0.8166, 0.971], ["N", 0.1801, 0.4486, 0.7532], ["Pr", 0.449, 0.5427, 0.7522], ["O", 0.992, 0.6025, 0.8325], ["O", 0.9006, 0.082, 0.8662], ["Zr", 0.9923, 0.8136, 0.6412], ["O", 0.3344, 0.6381, 0.6254], ["O", 0.83, 0.7825, 0.6683], ["O", 0.9008, 0.9116, 0.8194], ["O", 0.1569, 0.5464, 0.6871], ["Zr", 0.6946, 0.4932, 0.6438], ["Pr", 0.256, 0.7362, 0.655], ["N", 0.3396, 0.7967, 0.7416], ["N", 0.3301, 0.2145, 0.961], ["O", 0.3656, 0.6557, 0.9579], ["O", 0.954, 0.55, 0.9137], ["N", 0.3757, 0.2772, 0.8561], ["N", 0.4209, 0.956, 0.674], ["O", 0.1622, 0.8119, 0.6214], ["O", 0.7069, 0.2407, 0.7294], ["O", 0.1199, 0.8586, 0.6766], ["O", 0.4931, 0.0737, 0.865], ["Pr", 0.5449, 0.9981, 0.7187], ["O", 0.4521, 0.3923, 0.7892], ["Zr", 0.2736, 0.0245, 0.9399], ["Pr", 0.601, 0.1193, 0.6452], ["Pr", 0.8723, 0.0194, 0.6588], ["N", 0.5906, 0.1578, 0.8006], ["O", 0.8169, 0.2463, 0.9035], ["Zr", 0.3154, 0.0934, 0.8767], ["Pr", 0.2665, 0.4211, 0.8786], ["Pr", 0.594, 0.4404, 0.8743], ["N", 0.6682, 0.5791, 0.7368], ["O", 0.6645, 0.5859, 0.833], ["N", 0.2208, 0.4086, 0.8296]]}, "definitions": "The barrier for holes is the channel's valence edge less the insulator's, and that for electrons is the insulator's conduction edge less the channel's. By our own rule, the glass's valence edge passes over one filled level for every 20 anions, which in oxides usually puts it 0.2 to 0.7 eV under the highest, and with nitrogen can put it further. Its conduction edge passes over up to as many empty levels that are spread over fewer than ten atoms.", "run_times": ["r²SCAN and HSE06 on the channel's crystal in our DFT code (4 atoms): 11 s on 16 vCPUs (Intel Xeon).", "melt, quench and vibrations of the glass with PET-MAD, 6 runs (97 atoms): 1,571 to 1,630 s each on 4 vCPUs (AMD EPYC).", "r²SCAN relaxation of the glass in our DFT code, 6 runs (97 atoms): 340 to 2,204 s each on 16 vCPUs (AMD EPYC, Intel Xeon).", "levels of the glass in our DFT code, once with HSE06 and twice with dielectric-dependent PBE0, 6 runs (97 atoms): 282 to 773 s each on 16 vCPUs (AMD EPYC, Intel Xeon).", "melt and quench of the insulator on the channel with PET-MAD, 10 runs (273 atoms): 1,049 to 1,931 s each on 16 vCPUs (AMD EPYC).", "r²SCAN relaxation of the stack in our DFT code, 10 runs (363 atoms): 423 to 1,764 s each on 16 vCPUs (AMD EPYC, Intel Xeon)."]}